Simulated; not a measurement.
{"formula": "Y2Ni3P", "space_group": "Fmmm", "property": "relaxed structure and formation energy", "method": {"name": "r²SCAN", "program": "dft", "known_error": "On alloys and other crystals with few anions or none in our tests, it missed measured formation enthalpies by 0.05 eV per atom and volumes by 1.5% on average. Its competing phases and elements may have used any of our builds. Put on one zero, their energies agreed within 0.13 meV per atom in nine of ten, but about one magnetic run in fifty ended in another state."}, "notes": ["A learned potential took the relaxation's first steps, and DFT finished it. No distortion of lower symmetry was looked for, except any that an order of spins or orbitals brings, so the crystal may be unstable against one.", "The hull is built from a list of measured and predicted phases of these elements, in the same method. Most of those were relaxed by a learned potential and then loosely by DFT, which in a few left the potential's cell as it was.", "In our tests the cohesive energies of 22 transition metals missed by 0.4 eV per atom on average, and a compound carries its elements' errors in proportion.", "The states at the Fermi level are averaged over about 0.1 eV.", "A label such as Y1 counts that element's sites, in the structure's order.", "The formation energy is relative to hcp Y (ferromagnetic in r²SCAN, unlike the real metal; the moments lower that metal by about 40 meV per Y atom), ferromagnetic fcc Ni and black P (measured enthalpies usually start from red P or else from white P, which lies higher).", "Our list of phases has no other structure of this formula, so none was compared."], "structure": {"cell": {"a": 7.585, "b": 7.904, "c": 13.586}, "sites": [["Y", "8f", 0.25, 0.25, 0.25], ["Y", "8g", 0.2396, 0, 0], ["Ni", "8i", 0, 0, 0.1712], ["Ni", "16m", 0, 0.2425, 0.4141], ["P", "8i", 0, 0, 0.3336]], "relaxed_in": "r²SCAN", "before_relaxation": {"source": "a guess, made by putting other elements into a known structure and scaling its cell", "space_group": "Fmmm", "cell": {"a": 7.492, "b": 8.054, "c": 14.044}, "sites": [["Y", "8f", 0.25, 0.25, 0.25], ["Y", "8g", 0.2401, 0, 0], ["Ni", "8i", 0, 0, 0.1771], ["Ni", "16m", 0, 0.2357, 0.4124], ["P", "8i", 0, 0, 0.3343]]}}, "values": {"formation_energy_eV_per_atom": -0.763, "energy_above_hull_meV_per_atom": 94, "cohesive_energy_eV_per_atom": 5.03, "band_gap_eV": 0.0, "states_at_fermi_level_per_eV_per_atom": 0.46, "unenhanced_sommerfeld_coefficient_mJ_per_K2_per_mol_of_atoms": 1.09, "density_g_per_cm3": 6.28, "volume_Å3_per_atom": 16.97, "magnetic_order": "none", "dimensions_of_bonding": 3, "is_polar": false, "nearest_neighbours_Å": {"Ni–P": 2.21, "Y–Ni": 2.93}, "neighbours": {"Y1": "8 Ni (4 at 2.93 and 4 at 2.94 Å) and 4 P at 2.96 Å", "Y2": "10 Ni (2 at 2.95, 4 at 2.97 and 4 at 2.99 Å), 2 P at 3.00 Å and 1 Y at 3.63 Å", "Ni1": "1 P at 2.21 Å, 2 Ni at 2.34 Å and 6 Y (4 at 2.94 and 2 at 2.95 Å)", "Ni2": "1 P at 2.21 Å, 2 Ni at 2.33 and 2.34 Å and 6 Y (2 at 2.93, 2 at 2.97 and 2 at 2.99 Å)", "P": "3 Ni at 2.21 Å and 6 Y (4 at 2.96 and 2 at 3.00 Å)"}, "lowest_mixture_of_other_formulas": [{"formula": "YNi3", "space_group": "R-3m", "share_of_atoms": 0.667, "formation_energy_eV_per_atom": -0.349, "structure_is_from": "the Materials Project"}, {"formula": "YP", "space_group": "Fm-3m", "share_of_atoms": 0.333, "formation_energy_eV_per_atom": -1.872, "structure_is_from": "the Materials Project"}], "energy_above_that_mixture_meV_per_atom": 94}, "notes_on_the_results": {"notes": ["Through its 4 P, Y1 shares edges with 4 Y, and corners with 12 Y (Y–P–Y 82 to 135°). Through its 2 P, Y2 shares an edge with 1 Y, and corners with 8 Y (Y–P–Y 82 to 135°). That count leaves out Ni.", "No lower state came from starting with parallel or opposed spins."]}, "run_times": {"relaxation_and_ground_state": ["The learned potential PET-OMat, first guess at the structure, which DFT may not use (12 atoms): 7 s on 4 vCPUs (Intel Xeon).", "r²SCAN single point, 9 runs (12 atoms): from 6 s (189 k-points, light settings) to 50 s (189 k-points, spin-polarised, light settings) on 4 vCPUs, summing to 3.5 min.", "r²SCAN single point, 3 runs: from 13 s (12 atoms, 512 k-points) to 28 s (24 atoms, 96 k-points, spin-polarised, light settings) on 16 vCPUs, summing to 56 s.", "r²SCAN relaxation (12 atoms, 192 k-points, 5 steps): 14 s on 16 vCPUs (Intel Xeon).", "r²SCAN single point with band energies (12 atoms, 243 k-points, bands at 216 k-points): 10 s on 16 vCPUs (AMD EPYC).", "Together these used 36 vCPU-minutes."]}}